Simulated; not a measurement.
{"material": "amorphous Ti₇₉Pb₂₁ oxide", "nominal_atomic_percent": {"O": 64.16, "Pb": 7.53, "Ti": 28.32}, "how_its_cells_were_made": "The learned potential PET-MAD-S 1.6 cooled 6 melts of about 99 atoms (starting temperature 3000 to 3600 K) at 66 to 80 K/ps, with its pressure corrected to DFT's, to 45% of their starting temperature, and then to 300 K in a few ps. VASP, in r²SCAN+rVV10 without spin, then relaxed each glass's atoms and volume at 0 K. Springs kept the hot anions from pairing. So fast a quench leaves more disorder than a real glass has, and the composition may really crystallise or unmix.", "cell": "Number 3 of 6. One cell's values scatter about the glass's.", "atoms_in_the_cell": {"O": 63, "Pb": 7, "Ti": 28}, "structure": {"method": "A learned potential's quench, last relaxed in r²SCAN+rVV10 by our DFT code.", "cubic_cell_side_angstrom": 10.74, "positions_angstrom": {"O": [[0.85, 3.47, 10.51], [5.96, 10.46, 6.17], [0.24, 0.98, 6.61], [1.73, 9.68, 6.06], [9.14, 8.95, 2.24], [7.52, 1.97, 3.12], [7.14, 10.23, 3.85], [9.4, 9.41, 6.87], [0.5, 8.63, 0.64], [6.59, 4.31, 8.11], [6.67, 9.06, 8.48], [3.72, 10.29, 4.34], [9.87, 1.25, 2.17], [5.86, 6.82, 7.23], [7.97, 5.57, 5.56], [1.17, 1.5, 4.4], [9.35, 4.75, 9.56], [8.56, 2.82, 0.64], [5.33, 4.92, 5.7], [5.41, 3.85, 2.2], [1.45, 4.27, 5.55], [9.96, 3.44, 6.99], [7.26, 8.29, 5.74], [10.35, 6.63, 6.68], [7.59, 8.26, 0.14], [9.58, 6.43, 1.09], [9.72, 7.77, 9.32], [3.98, 8.92, 7.64], [7.13, 5.3, 0.34], [0.54, 9.95, 8.53], [9.49, 10.52, 4.51], [3.27, 7.99, 3.08], [2.18, 3.8, 2.5], [3.36, 1.07, 6.74], [1.55, 2.11, 8.42], [1.92, 6.93, 5.14], [1.52, 7.52, 7.92], [1.23, 4.72, 8.26], [4.56, 6.27, 9.35], [4.89, 0.97, 1.72], [9.77, 3.3, 4.39], [4.06, 3.66, 8.45], [1.1, 9.4, 3.49], [9.64, 1.92, 9.09], [8.05, 4.62, 2.61], [4.64, 7.94, 5.28], [5.24, 9.43, 0.24], [3.41, 2.07, 10.62], [5.76, 0.75, 9.72], [4.96, 6.54, 1.41], [8.19, 0.83, 6.75], [4.97, 2.13, 4.44], [1.89, 6.49, 1.56], [2.86, 10.64, 9.34], [2.93, 4.76, 0.01], [8.71, 10.5, 9.52], [3.27, 5.97, 7.14], [7.84, 0.18, 0.97], [6.48, 6.6, 3.49], [0.37, 0.53, 0.11], [10.36, 4.19, 1.9], [2.78, 7.89, 10.15], [2.63, 9.94, 1.12]], "Pb": [[9.57, 5.9, 4.01], [3.24, 5.2, 4.15], [5.88, 3.14, 10.0], [7.54, 6.59, 8.96], [7.61, 3.35, 6.24], [5.46, 8.75, 2.64], [1.81, 1.49, 2.08]], "Ti": [[5.71, 2.14, 2.8], [3.59, 6.44, 0.25], [2.6, 3.24, 9.53], [1.83, 8.54, 2.06], [1.37, 4.7, 1.25], [1.36, 9.89, 10.28], [9.31, 1.13, 0.09], [10.58, 3.61, 8.81], [6.44, 6.48, 5.36], [0.59, 10.59, 4.93], [9.5, 0.36, 7.88], [9.08, 2.88, 2.69], [1.33, 5.89, 6.79], [8.9, 4.72, 0.61], [3.32, 7.44, 8.41], [1.96, 0.46, 7.69], [5.68, 8.76, 6.97], [2.94, 8.49, 4.89], [4.93, 5.08, 7.53], [6.89, 9.86, 10.14], [9.39, 8.08, 0.56], [4.52, 0.65, 5.43], [10.49, 8.15, 7.78], [6.35, 5.4, 2.05], [7.92, 10.04, 5.58], [0.33, 2.84, 5.62], [8.56, 10.57, 2.72], [4.3, 0.27, 10.7]]}}, "density": {"method": "The volume that VASP's r²SCAN+rVV10 gave after the learned potential's quench.", "known_error": "It was 4% from the measured density (root mean square) in 45 oxide glasses and dense films.", "g_per_cm3": 5.09}, "thermal_conductivity": {"method": "Calculated by the harmonic theory of Allen and Feldman, in r²SCAN+rVV10 without spin, by our plane-wave PAW DFT code. That relaxed the cell's atoms again at its volume, to 0.003 eV/Å, and found its force constants by perturbation theory, at 500 eV and Γ. They were interpolated to 4×4×4 wavevectors, with the long-ranged forces of the Born charges. A mode's diffusivity sums its couplings to the others by the heat flux, and we gave that sum's delta function a Gaussian's standard deviation of 1.1 meV, which is four spacings of the lower half of the modes. The modes have Bose–Einstein statistics, and the structure is frozen at every temperature. Anharmonicity, the long free paths of sound waves, any electrons' heat and a film's interfaces are left out.", "known_error": "It usually reads low, and it failed its check on films. For about 55 bulk oxide glasses at room temperature, it gave a median 0.8 of the measured value, and 0.65 to 1.1 for eight in ten. About a quarter of those were measured as diffusivities, which we multiplied by our own heat capacities. For 19 oxide and nitride films the median was 0.8 too, but that range was 0.5 to 1.6, and it predicted the changes between one laboratory's films no better than assuming none. In–Zn and In–Ga–Zn oxides read 0.45 to 0.75, and no oxide of Hf or Zr could be checked. Other temperatures are nearly unchecked, and the cold values can be much lower still, as Si₃N₄'s was at 100 K.", "at_300_k_w_per_m_k": 0.924, "along_x_y_and_z_at_300_k_w_per_m_k": [0.828, 0.915, 1.03], "by_temperature_w_per_m_k": {"100 K": 0.407, "150 K": 0.604, "200 K": 0.748, "250 K": 0.85, "300 K": 0.924, "400 K": 1.02, "500 K": 1.07, "600 K": 1.1}}, "dielectric_response": {"method": "Perturbation theory in r²SCAN+rVV10 by our DFT code, on a shifted 2×2×2 mesh, with the ions' part from the harmonic modes at Γ. One soft mode can dominate that part in a cell.", "known_error": "These weren't themselves checked against measurements. In 356 oxide cells both constants were a median 2% above those of a method in VASP, whose static constant erred by about 25% against measured oxides. That one was 1.6 to 1.8 times too high for five of nine films with much La or Zr, and only 0.4 to 0.6 of the four highest measured constants, those of Nb₂O₅, SrTa₂O₆, LaLuO₃ and a bismuth borate.", "electronic_dielectric_constant": 5.42, "static_dielectric_constant": 33.4, "mean_born_charges_e": {"O": -2.71, "Pb": 3.42, "Ti": 5.25}}, "run_times": ["r²SCAN+rVV10 relaxation, perturbation theory with a field and Allen–Feldman sums in our DFT code (98 atoms): 507 s on 16 vCPUs (AMD EPYC)."]}